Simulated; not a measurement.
{"material": "amorphous SiO₂/largely crystalline HfO₂ with an oxide layer of 75% Nd and 25% Mo", "family": "dipole layers between amorphous silica and largely crystalline hafnia", "design": {"dopant": "Nd", "codopant": "Mo", "share": 25}, "added_cations_1e14_per_cm2": {"Mo": 1.81, "Nd": 5.44}, "method": "Learned potentials made this structure. NEP89 quenched the two films, and PET-MAD relaxed them, and then, with every mass set to 25 u, melted the middle of the stack at 5000 K, held it at 3200 K for 4.5 ps, cooled it to 1400 K in 9 ps and then to 100 K, and relaxed it. r²SCAN in our DFT code at 500 eV (PAW, Γ point, dipole correction) then relaxed it for up to 12 steps, towards 0.12 eV/Å. Atoms tagged 0 stayed where the potentials put them, and those tagged 2 moved as one body. The undoped stacks' and crystalline oxides' values were calculated beforehand in our DFT code, with the same PAW files. A threshold shift is the vacuum step of a blank, which is the same stack with a layer of HfO₂, less this stack's. The learned potential is poor for open 4f shells, so it melted La in place of Nd, and only the DFT relaxation tells the two apart. There Nd is trivalent, with its 4f electrons held in the core, so their levels are left out of the gap.", "check_against_measurements": "This method missed its check: for six elements, differences between mean shifts were 0.32 V off, where 0.25 was allowed and predicting no change gives 0.44. That supports a large change's direction, and not its size. The other quantities are unchecked. No measured shift was compared for Mo. No measured shift was compared for Nd.", "limits": "There is no silicon channel, gate metal or fixed charge, and the layer was put at the interface by hand. The potentials have no explicit long-range electrostatics. PET-MAD's energies favour large dipoles more than r²SCAN's do, so it probably exaggerates differences between layers. The slab's free faces can set its gap. The melt's height is fixed by an assumed volume for each oxide, which the added thickness mostly repeats.", "note": "This is one small glass. Its step scatters from glass to glass by 0.6 to 1.2 V, depending on the layer, so only the mean of many is a prediction. A state's shares are as our DFT code divides it among the atoms, and another division would give other shares.", "caution": "Some of these results are doubtful; see the notes after them.", "zero_of_the_shifts": "The blank only adds HfO₂ to HfO₂, which should shift nothing, yet its vacuum step lies 0.26 ± 0.05 V from that of the stack with no layer, for an unknown cause. So the zero of these shifts is unsure by about that much, and those from the blank were mostly more negative than the measured ones.", "threshold_shift_of_all_cells_V": {"mean": -0.444, "standard_error": 0.076, "cells": 126, "mean_from_the_stack_with_no_layer": -0.181}, "r2SCAN": {"vacuum_step_hafnia_less_silica_eV": -1.453, "slab_gap_eV": 2.392, "highest_filled_state_shares": {"O": 0.95, "Si": 0.0, "Hf": 0.02, "Mo": 0.0, "Nd": 0.02}, "lowest_empty_state_shares": {"O": 0.37, "Si": 0.01, "Hf": 0.02, "Mo": 0.58, "Nd": 0.01}, "threshold_shift_V": 0.657, "largest_force_left_eV_per_angstrom": 0.102, "dopants": {"Mo": {"effective_coordination_number": 4.21, "oxygen_bond_angstrom": 1.794, "share_of_its_oxygens_on_Si": 0.11, "share_of_its_oxygens_on_Hf": 0.33}, "Nd": {"effective_coordination_number": 5.61, "oxygen_bond_angstrom": 2.383, "share_of_its_oxygens_on_Si": 0.2, "share_of_its_oxygens_on_Hf": 0.68}}, "Si_O_Si_bridges": 45, "oxygens_on_one_Si": 6, "O_O_bonds": 0}, "structure_from_the_learned_potentials": {"cell_angstrom": [10.5, 10.5, 30.0], "elements": "O Si O O Si O O O Si O O O Si Si O O Si O O Si Si Si O O O O O O O Si Si O O Si O Si Si O Si O O O O O O O Si O O Si O Si O Si O Si O O O Si O O O Si O O Si Si O O O O O O Hf O O Hf O Hf O Hf O O Hf O O O O O O Hf O O Hf Hf O O Hf O Hf O O O O O O Hf Hf Hf O Hf O Hf Hf O Hf O O O O Hf O O O Hf Hf O O Hf O O O Hf O O Hf O O O Hf O O O O Mo Mo O O Nd O O O O Nd O O Nd O O Nd Nd O Nd O O O", "tags": "11101001111001111000000001101101110011010000100011111010011010010000101122212222121121212211212111112211211111222112112211221221122212111222122111111111111111111111111", "positions_angstrom": [[0.634, 5.721, 12.471], [10.438, 0.094, 11.466], [5.98, 6.184, 9.288], [5.727, 4.44, 7.491], [4.169, 8.151, 11.8], [9.86, 3.636, 6.091], [4.069, 10.345, 7.829], [7.659, 7.999, 10.702], [4.493, 2.21, 13.172], [6.957, 3.935, 9.916], [5.646, 7.811, 12.399], [3.89, 1.062, 5.487], [5.192, 7.603, 6.275], [6.288, 1.162, 10.966], [1.009, 4.635, 10.144], [3.219, 5.758, 9.302], [1.607, 5.989, 9.447], [2.062, 2.992, 5.84], [9.553, 6.292, 6.249], [6.739, 4.906, 8.648], [4.602, 10.347, 6.284], [10.162, 10.208, 6.717], [0.714, 2.523, 8.027], [4.682, 3.587, 5.403], [3.867, 2.398, 7.746], [7.942, 8.774, 13.341], [3.058, 1.429, 12.841], [0.279, 1.008, 5.919], [8.955, 2.452, 9.117], [8.581, 8.717, 9.567], [3.622, 2.554, 6.126], [1.255, 7.228, 10.474], [5.2, 2.07, 11.729], [7.001, 8.656, 12.04], [6.201, 0.14, 6.452], [4.479, 6.776, 9.119], [1.317, 7.157, 12.123], [0.279, 1.418, 10.545], [4.22, 1.172, 8.772], [3.188, 1.025, 10.054], [7.399, 4.626, 5.515], [4.439, 8.884, 5.577], [8.222, 4.952, 7.962], [5.248, 6.187, 5.48], [5.725, 1.168, 9.436], [1.017, 6.368, 7.956], [5.783, 4.693, 5.898], [9.318, 7.638, 8.585], [0.87, 3.205, 12.602], [0.349, 4.35, 11.637], [3.978, 9.747, 11.921], [2.924, 0.394, 11.544], [1.495, 10.156, 11.698], [8.778, 4.847, 6.415], [6.585, 10.221, 11.666], [7.301, 9.563, 6.954], [8.658, 9.953, 6.176], [0.234, 1.707, 16.615], [2.934, 7.302, 12.433], [10.303, 7.266, 7.34], [7.701, 1.911, 11.283], [10.142, 0.188, 8.271], [4.367, 7.405, 7.645], [8.285, 3.152, 10.406], [7.586, 9.566, 8.557], [0.325, 8.695, 6.686], [10.347, 1.604, 9.038], [0.586, 2.57, 6.412], [9.234, 4.093, 11.323], [6.732, 8.081, 6.552], [9.576, 9.584, 10.537], [4.275, 7.932, 10.203], [8.773, 9.407, 22.583], [5.273, 6.684, 22.782], [1.774, 8.158, 24.168], [6.866, 5.96, 20.957], [3.515, 1.762, 24.592], [0.02, 0.322, 23.062], [5.266, 4.155, 22.585], [0.02, 5.571, 23.068], [2.202, 5.535, 14.969], [5.275, 8.158, 24.172], [8.893, 2.814, 14.911], [0.408, 8.56, 19.958], [7.021, 0.32, 23.069], [8.763, 6.407, 19.016], [7.019, 1.76, 24.597], [8.46, 3.922, 19.719], [0.023, 9.453, 24.535], [1.771, 6.684, 22.78], [3.118, 4.499, 17.2], [8.954, 2.154, 20.62], [1.77, 1.434, 22.776], [7.608, 4.284, 17.153], [8.767, 2.907, 24.173], [1.866, 7.448, 20.66], [3.58, 8.358, 20.351], [3.533, 5.853, 20.964], [5.093, 2.221, 20.571], [2.894, 2.71, 15.365], [1.768, 2.906, 24.169], [7.026, 9.454, 24.545], [5.502, 3.931, 19.478], [6.914, 8.644, 20.345], [3.523, 7.014, 24.592], [3.55, 0.985, 21.08], [0.301, 3.246, 20.317], [7.042, 5.189, 18.977], [1.724, 1.778, 20.562], [1.399, 6.046, 16.874], [0.02, 1.759, 24.593], [3.521, 5.571, 23.067], [8.772, 6.684, 22.781], [9.628, 8.067, 14.544], [3.743, 5.014, 19.124], [8.77, 1.437, 22.779], [10.254, 4.96, 19.432], [5.308, 6.429, 18.887], [3.525, 9.456, 24.543], [0.024, 7.012, 24.596], [10.456, 0.79, 21.035], [8.922, 7.991, 20.222], [5.278, 9.405, 22.587], [5.271, 1.433, 22.783], [1.735, 6.073, 18.992], [8.774, 8.158, 24.169], [7.02, 5.569, 23.07], [9.401, 9.797, 15.471], [8.778, 9.09, 18.625], [3.52, 0.32, 23.066], [7.011, 4.202, 24.546], [1.777, 9.405, 22.582], [0.051, 6.177, 21.015], [5.267, 2.908, 24.171], [6.999, 1.393, 20.853], [7.587, 1.205, 16.601], [5.362, 7.469, 20.69], [8.762, 4.157, 22.588], [7.025, 7.01, 24.597], [1.768, 4.155, 22.586], [8.956, 2.594, 16.992], [0.013, 4.202, 24.542], [3.516, 4.205, 24.543], [5.066, 1.329, 18.847], [4.238, 8.586, 14.697], [3.732, 8.874, 16.286], [3.542, 4.388, 15.123], [3.103, 3.158, 19.731], [5.127, 9.472, 17.183], [7.705, 0.626, 14.341], [0.341, 7.556, 16.223], [0.452, 8.147, 13.052], [9.779, 0.521, 12.857], [1.735, 0.807, 18.884], [0.705, 1.784, 14.289], [4.11, 3.828, 13.419], [3.047, 7.385, 17.025], [0.143, 9.957, 17.619], [5.092, 5.065, 15.577], [8.573, 6.432, 14.813], [6.929, 10.473, 18.524], [3.224, 1.772, 17.531], [8.966, 1.439, 18.788], [7.433, 4.69, 14.831], [0.053, 4.639, 17.455], [2.479, 10.194, 16.314], [5.512, 1.746, 14.305]]}, "structure_after_r2SCAN": {"cell_angstrom": [10.5, 10.5, 30.0], "elements": "O Si O O Si O O O Si O O O Si Si O O Si O O Si Si Si O O O O O O O Si Si O O Si O Si Si O Si O O O O O O O Si O O Si O Si O Si O Si O O O Si O O O Si O O Si Si O O O O O O Hf O O Hf O Hf O Hf O O Hf O O O O O O Hf O O Hf Hf O O Hf O Hf O O O O O O Hf Hf Hf O Hf O Hf Hf O Hf O O O O Hf O O O Hf Hf O O Hf O O O Hf O O Hf O O O Hf O O O O Mo Mo O O Nd O O O O Nd O O Nd O O Nd Nd O Nd O O O", "tags": "11101001111001111000000001101101110011010000100011111010011010010000101122212222121121212211212111112211211111222112112211221221122212111222122111111111111111111111111", "positions_angstrom": [[0.546, 5.775, 12.407], [10.456, 0.06, 11.421], [5.98, 6.182, 9.285], [5.727, 4.44, 7.491], [4.148, 8.132, 11.792], [9.86, 3.636, 6.091], [4.069, 10.345, 7.829], [7.652, 7.965, 10.681], [4.46, 2.154, 13.093], [6.948, 3.93, 9.913], [5.633, 7.786, 12.371], [3.89, 1.062, 5.487], [5.192, 7.603, 6.275], [6.269, 1.145, 10.919], [0.988, 4.657, 10.105], [3.222, 5.757, 9.3], [1.613, 6.006, 9.434], [2.062, 2.992, 5.84], [9.553, 6.292, 6.249], [6.739, 4.906, 8.648], [4.602, 10.347, 6.284], [10.162, 10.208, 6.717], [0.714, 2.523, 8.027], [4.682, 3.587, 5.403], [3.867, 2.398, 7.746], [7.91, 8.808, 13.284], [3.005, 1.382, 12.792], [0.279, 1.008, 5.919], [8.935, 2.417, 9.119], [8.568, 8.704, 9.557], [3.622, 2.554, 6.126], [1.248, 7.259, 10.43], [5.131, 2.017, 11.632], [6.969, 8.641, 11.992], [6.201, 0.14, 6.452], [4.479, 6.776, 9.119], [1.288, 7.181, 12.076], [0.289, 1.409, 10.538], [4.22, 1.172, 8.772], [3.179, 1.006, 10.025], [7.399, 4.626, 5.515], [4.439, 8.884, 5.577], [8.222, 4.952, 7.962], [5.248, 6.187, 5.48], [5.745, 1.166, 9.38], [1.017, 6.368, 7.956], [5.783, 4.693, 5.898], [9.318, 7.638, 8.585], [0.917, 3.273, 12.539], [0.332, 4.387, 11.592], [3.976, 9.729, 11.91], [2.911, 0.349, 11.497], [1.501, 10.076, 11.585], [8.778, 4.847, 6.415], [6.572, 10.203, 11.602], [7.301, 9.563, 6.954], [8.658, 9.953, 6.176], [0.259, 1.701, 16.452], [2.908, 7.268, 12.385], [10.303, 7.266, 7.34], [7.663, 1.915, 11.3], [10.142, 0.188, 8.271], [4.367, 7.405, 7.645], [8.27, 3.136, 10.399], [7.586, 9.566, 8.557], [0.325, 8.695, 6.686], [10.347, 1.604, 9.038], [0.586, 2.57, 6.412], [9.225, 4.08, 11.292], [6.732, 8.081, 6.552], [9.55, 9.576, 10.524], [4.276, 7.939, 10.19], [8.694, 9.273, 22.302], [5.195, 6.55, 22.501], [1.695, 8.024, 23.886], [6.798, 5.85, 20.687], [3.436, 1.628, 24.31], [-0.059, 0.188, 22.78], [5.188, 4.021, 22.304], [-0.059, 5.437, 22.787], [2.184, 5.521, 14.78], [5.197, 8.023, 23.891], [8.89, 2.765, 14.723], [0.34, 8.452, 19.647], [6.942, 0.186, 22.788], [8.683, 6.292, 18.748], [6.94, 1.626, 24.316], [8.4, 3.778, 19.388], [-0.055, 9.319, 24.254], [1.692, 6.55, 22.499], [3.103, 4.394, 16.972], [8.887, 2.032, 20.34], [1.691, 1.3, 22.494], [7.564, 4.207, 16.902], [8.689, 2.773, 23.891], [1.779, 7.35, 20.4], [3.503, 8.235, 20.086], [3.458, 5.745, 20.708], [5.002, 2.045, 20.222], [2.846, 2.659, 15.142], [1.689, 2.772, 23.888], [6.948, 9.32, 24.264], [5.441, 3.8, 19.218], [6.829, 8.558, 20.045], [3.444, 6.88, 24.31], [3.464, 0.853, 20.806], [0.214, 3.155, 20.057], [6.97, 5.08, 18.719], [1.642, 1.697, 20.329], [1.363, 6.024, 16.644], [-0.059, 1.625, 24.312], [3.442, 5.437, 22.785], [8.694, 6.55, 22.5], [9.568, 8.052, 14.459], [3.694, 4.914, 18.894], [8.691, 1.303, 22.498], [10.192, 4.872, 19.16], [5.243, 6.304, 18.631], [3.447, 9.322, 24.262], [-0.054, 6.877, 24.315], [10.379, 0.682, 20.776], [8.832, 7.914, 19.897], [5.2, 9.27, 22.305], [5.192, 1.299, 22.502], [1.676, 5.956, 18.754], [8.696, 8.024, 23.888], [6.942, 5.435, 22.789], [9.362, 9.799, 15.371], [8.697, 8.995, 18.32], [3.442, 0.186, 22.784], [6.932, 4.068, 24.265], [1.698, 9.271, 22.301], [-0.024, 6.074, 20.747], [5.189, 2.774, 23.89], [6.92, 1.238, 20.51], [7.531, 1.189, 16.386], [5.294, 7.373, 20.423], [8.683, 4.022, 22.307], [6.946, 6.876, 24.316], [1.689, 4.021, 22.305], [8.933, 2.533, 16.802], [-0.066, 4.068, 24.261], [3.438, 4.071, 24.262], [4.932, 1.188, 18.497], [4.076, 8.506, 14.52], [3.765, 8.766, 16.163], [3.52, 4.36, 14.961], [3.035, 3.041, 19.459], [5.306, 9.188, 16.921], [7.742, 0.626, 14.17], [0.319, 7.576, 16.112], [0.432, 8.181, 13.002], [9.823, 0.512, 12.815], [1.608, 0.736, 18.675], [0.692, 1.831, 14.169], [4.124, 3.772, 13.282], [3.043, 7.283, 16.889], [0.097, 9.904, 17.423], [5.087, 5.046, 15.358], [8.535, 6.406, 14.671], [6.882, 10.411, 18.224], [3.014, 1.784, 17.309], [8.945, 1.28, 18.528], [7.385, 4.624, 14.693], [0.022, 4.577, 17.185], [2.564, 10.13, 16.291], [5.524, 1.666, 14.172]]}, "notes_on_the_results": {"known_limit": "Where our DFT code holds a lanthanide's 4f shell in the core, it uses pslibrary's PAW files with an added f projector. That projector was set by agreement with VASP, so a repeat in VASP isn't wholly independent. "}, "run_times": ["melt and quench of 2 cells with the learned potential PET-MAD, 64 runs (167 atoms): 3,159 to 6,174 s each on 4 vCPUs (AMD EPYC).", "r²SCAN relaxation in our DFT code, 128 runs (167 atoms): 173 to 892 s each on 16 vCPUs (AMD EPYC, Intel Xeon).", "HSE06 single point in our DFT code, 4 runs (167 atoms): 528 to 905 s each on 16 vCPUs (AMD EPYC)."]}